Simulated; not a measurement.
{"formula": "Sr2Zn2In", "space_group": "C2/c", "property": "Bader charges", "method": {"name": "r²SCAN, with Bader's analysis of the density", "program": "our DFT code", "known_error": "In our tests on over 100 crystals, our DFT code's and VASP's mean charges of an element differed by 0.01 e in the median, and by about 0.3 e at most, in perchlorates, where our DFT code's match a calculation with all the electrons."}, "notes": ["A Bader charge is not an oxidation state: in a salt it's usually smaller, and in an alloy it also counts how the atoms share the space.", "Our own script averages the atoms' charges, and gives any maximum of the density on a bond between two like atoms of a non-metal or metalloid to those atoms.", "Electrons between the atoms, as in an electride, count as an atom's unless the density has a maximum there."], "structure": {"cell": {"a": 10.471, "b": 6.233, "c": 8.654, "beta": 102.65}, "sites": [["Sr", "8f", 0.1475, 0.1414, 0.1473], ["Zn", "8f", 0.1434, 0.354, 0.4989], ["In", "4e", 0, 0.6292, 0.25]], "relaxed_in": "r²SCAN", "starting_structure": "a calculated one from the Alexandria database"}, "values": {"mean_charges_e": {"Sr": 1.28, "Zn": -0.8, "In": -0.98}, "mean_basin_volumes_Å3": {"Sr": 21.9, "Zn": 28.1, "In": 38.0}}, "ground_state": {"method": "r²SCAN", "program": "our DFT code", "energy_above_hull_meV_per_atom": 5, "magnetic_order": "none"}, "run_times": {"this_property": ["Our DFT code, r²SCAN single point with Bader charges (10 atoms, 320 k-points): 17 s on 16 vCPUs (AMD EPYC)."]}}